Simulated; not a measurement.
{"formula": "Ca2PoF2", "space_group": "I4/mmm", "property": "Bader charges", "method": {"name": "r²SCAN, with Bader's analysis of the density", "program": "our DFT code", "known_error": "In our tests on over 100 crystals, our DFT code's and VASP's mean charges of an element differed by 0.01 e in the median, and by about 0.3 e at most, in perchlorates, where our DFT code's match a calculation with all the electrons."}, "notes": ["A Bader charge is not an oxidation state: in a salt it's usually smaller, and in an alloy it also counts how the atoms share the space.", "Our own script averages the atoms' charges, and gives any maximum of the density on a bond between two like atoms of a non-metal or metalloid to those atoms.", "The values leave out spin–orbit coupling.", "The remaining notes are on the crystal's structure and ground state.", "Nearly all the compounds of Po from which the hull is built are copies of like elements' compounds, so a missing competing phase is likelier than usual.", "Without spin–orbit coupling, the gap in r²SCAN of a compound of Pb, Bi or Po can be far wider than the real one, as it is in PbTe and Bi₂Te₃.", "With spin–orbit coupling a gap in r²SCAN is usually too narrow, so it needn't be nearer the real one than the gap without."], "values": {"mean_charges_e": {"Ca": 1.58, "Po": -1.42, "F": -0.88}, "mean_basin_volumes_Å3": {"Ca": 13.1, "Po": 47.4, "F": 13.9}}, "structure": {"cell": {"a": 4.02, "c": 12.569}, "sites": [["Ca", "4e", 0, 0, 0.3479], ["Po", "2a", 0, 0, 0], ["F", "4d", 0, 0.5, 0.25]], "relaxed_in": "r²SCAN", "starting_structure": "a guess, made by putting other elements into another crystal's structure, with its cell estimated from like compounds, by learned potentials and a fit to DFT's volumes"}, "ground_state": {"method": "r²SCAN", "program": "our DFT code", "energy_above_hull_meV_per_atom": 41, "magnetic_order": "none"}, "run_times": {"this_property": ["Our DFT code, r²SCAN single point with Bader charges (5 atoms, 400 k-points): 12 s on 4 vCPUs (Intel Xeon)."]}}